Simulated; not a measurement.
{"formula": "InGaO2", "space_group": "R-3m", "property": "surface energy and work function", "of": {"face": "(0 1 -1 2)", "termination": "O, with InGa at 0.58 Å beneath it as cut"}, "method": {"name": "r²SCAN on a slab", "program": "dft", "known_error": "In our r²SCAN tests, work functions were 0.2 eV too low on average and up to 0.7 (37 faces of 16 crystals), and five elements' mean surface energies within 21% of measurement; compounds' are untested."}, "notes": ["The surface stress is rough: in our test on one face of a metal, it went from 0.8 to 1.9 N/m with the mesh and the thickness.", "The cut breaks 9.9 Ga–O (2.00 Å) and 9.9 In–In (2.99 Å) bonds per nm², for the two new faces together.", "The slab is bare and stoichiometric. A learned potential (PET-OMat) chose its cut and starting positions, from which r²SCAN relaxed it. A reconstruction may have been missed, and no other thickness was tried."], "caution": "The crystal's structure or ground state is in some doubt; see the notes after the results.", "values": {"surface_energy_J_per_m2": 1.05, "work_function_eV": 5.02, "tensile_surface_stress_averaged_over_directions_N_per_m": 1.8, "outer_atoms_move_out_from_slab_middle_A": {"O": 0.0}}, "structure": {"cell": {"a": 2.988, "c": 19.594}, "sites": [["In", "3a", 0, 0, 0], ["Ga", "3b", 0, 0, 0.5], ["O", "6c", 0, 0, 0.1151]], "relaxed_in": "r²SCAN", "starting_structure": "a calculated one from the Alexandria database", "slab": {"atoms": 24, "thickness_A": 15.0, "surface_cell": {"a": 2.99, "b": 6.76, "gamma": 90.0}}}, "ground_state": {"method": "r²SCAN", "program": "dft", "energy_above_hull_meV_per_atom": 49, "magnetic_order": "none"}, "notes_on_the_results": {"notes": ["The remaining notes are on the crystal's structure and ground state.", "The ground state's bands, in r²SCAN, touch or overlap only slightly, and that functional can close a real gap."]}, "run_times": {"this_property": ["The learned potential PET-OMat, first guess at the structure, which DFT may not use (4 atoms): 9 s on 4 vCPUs (AMD EPYC).", "The learned potential PET-OMat, screening and relaxations of candidate slabs, 3 runs (at most 128 atoms): from 31 s (1 face) to 3.0 min (12 faces) on 16 vCPUs (AMD EPYC), summing to 4.9 min.", "r²SCAN relaxation in a fixed cell, 4 runs (cell with vacuum): from 17 s (24 atoms, 78 k-points, 4 steps) to 4.3 min (48 atoms, 42 k-points, 6 steps) on 16 vCPUs, summing to 8.7 min.", "r²SCAN single point, 5 runs: from 28 s (16 atoms, 209 k-points, cell with vacuum) to 2.0 min (48 atoms, 80 k-points, cell with vacuum) on 16 vCPUs (Intel Xeon), summing to 5.9 min.", "r²SCAN single point with band energies, 2 runs (cell with vacuum): 36 s (16 atoms, 209 k-points, bands at 43 k-points) and 3.1 min (48 atoms, 80 k-points, bands at 29 k-points) on 16 vCPUs (Intel Xeon).", "r²SCAN single point, 2 runs: 22 s (4 atoms, 3,952 k-points) and 60 s (8 atoms, 2,080 k-points) on 4 vCPUs.", "Together these used 6.3 vCPU-hours.", "These runs were for 4 cuts of its faces together."]}}